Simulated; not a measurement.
{"formula": "Li2PtSb", "space_group": "F-43m", "property": "surface energy and work function", "of": {"face": "(1 0 0)", "terminations": ["LiPt, with LiSb at 1.58 Å beneath it as cut", "LiSb, with LiPt at 1.58 Å beneath it as cut"]}, "method": {"name": "r²SCAN on a slab", "program": "dft", "known_error": "In our r²SCAN tests, work functions were 0.2 eV too low on average and up to 0.7 (37 faces of 16 crystals), and five elements' mean surface energies within 21% of measurement; compounds' are untested."}, "notes": ["The surface stress is rough: in our test on one face of a metal, it went from 0.8 to 1.9 N/m with the mesh and the thickness.", "The cut breaks 20.1 Li–Pt (2.73 to 3.15 Å), 20.1 Li–Sb (2.73 to 3.15 Å), 10.0 Li–Li (2.73 Å) and 10.0 Pt–Sb (2.73 Å) bonds per nm², for the two new faces together.", "The slab's two sides differ, so its energy and stress are their means, and any pair of numbers is in the order of the terminations.", "The slab is bare and stoichiometric. A learned potential (PET-OMat) chose its cut and starting positions, from which r²SCAN relaxed it, with its middle held. A reconstruction may have been missed, and no other thickness was tried.", "The values leave out spin–orbit coupling."], "structure": {"cell": {"a": 6.309}, "sites": [["Li", "4a", 0, 0, 0], ["Li", "4c", 0.25, 0.25, 0.25], ["Pt", "4b", 0.5, 0.5, 0.5], ["Sb", "4d", 0.75, 0.75, 0.75]], "relaxed_in": "r²SCAN", "starting_structure": "a calculated one from the Materials Project", "slab": {"atoms": 20, "thickness_A": 15.8, "surface_cell": {"a": 4.46, "b": 4.46, "gamma": 90.0}}}, "values": {"mean_surface_energy_J_per_m2": 0.91, "work_function_eV": [3.33, 3.98], "mean_tensile_surface_stress_averaged_over_directions_N_per_m": 0.7, "outer_atoms_move_out_from_slab_middle_A": [{"Li": 0.3, "Pt": -0.31}, {"Li": 0.14, "Sb": -0.04}]}, "ground_state": {"method": "r²SCAN", "program": "dft", "energy_above_hull_meV_per_atom": 0, "magnetic_order": "none"}, "notes_on_the_results": {"notes": ["Another cut of this face gives 0.89 J/m²."]}, "run_times": {"this_property": ["The learned potential PET-OMat, first guess at the structure, which DFT may not use (4 atoms): 8 s on 4 vCPUs (AMD EPYC).", "The learned potential PET-OMat, screening and relaxations of candidate slabs, 3 runs (at most 112 atoms): from 30 s (1 face) to 1.7 min (8 faces) on 16 vCPUs, summing to 3.1 min.", "r²SCAN relaxation in a fixed cell, 4 runs (cell with vacuum): from 9 s (16 atoms, 81 k-points, 4 steps) to 65 s (40 atoms, 36 k-points, 6 steps) on 16 vCPUs (AMD EPYC), summing to 2.2 min.", "r²SCAN single point, 4 runs (cell with vacuum): from 9 s (16 atoms, 169 k-points) to 60 s (40 atoms, 81 k-points) on 16 vCPUs (AMD EPYC), summing to 2.2 min.", "r²SCAN single point, 4 runs: from 29 s (4 atoms, 3,042 k-points) to 54 s (4 atoms, 3,510 k-points) on 4 vCPUs (AMD EPYC), summing to 2.7 min.", "Together these used 2.2 vCPU-hours.", "These runs were for 4 cuts of its faces together."]}}